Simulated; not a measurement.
{"formula": "PtS", "space_group": "P4_2/m", "property": "point defect", "of": {"defect": "interstitial S"}, "method": {"name": "HSE06 supercell at one k-point, with the atoms held where r²SCAN left them after a search in PBEsol, and corrected for its size", "program": "VASP 6.6.1, with our DFT code for the band gap and the permittivities, and pydefect 0.10.1 for the correction", "known_error": "This sort of defect wasn't checked systematically, but donors' levels deeper than 0.1 eV were 0.3 eV from measured ones on average, and anion vacancies' 0.5 eV."}, "notes": ["Charges from +4 to −2 were calculated, in a supercell of 64 atoms whose images lie 11.3 Å apart. There, at one mean-value k-point, away from Γ, VASP relaxed 32 defect structures with PBEsol, and then, with r²SCAN, the best at each charge that the defect held. A relaxation stops, often at its first step in the second functional, once it is predicted to gain under 4 meV more in the first or 8 meV in the second, and that gain is counted. One that runs out of steps may have up to 50 meV left. The size correction (after Kumagai and Oba) uses a static permittivity of 15.3 to 15.9 by axis, from our DFT code's perturbation theory with r²SCAN. That functional gives this crystal a direct gap of only 0.54 eV, so the permittivity is a rough one, from a coarse k-mesh that avoids the points of high symmetry.", "Each charge's spin was chosen in PBEsol, at a k-point that splits degenerate levels, so a higher one may be the true one. Only its likeliest places were calculated, so a lower one may have been missed. Only the nearest neighbours are listed, so longer bonds may be left out.", "The remaining notes are on the crystal's structure and ground state.", "A real form can lie above another if it is made at high pressure or temperature. DFT can also misrank two forms, as r²SCAN puts rutile above anatase, and hcp Co above bcc."], "caution": "The crystal's structure or ground state is in some doubt; see the notes after the results.", "values": {"host_band_gap_eV": 1.25, "stable_charges": [1, 0], "transition_levels": [{"charges": "+1/0", "above_valence_band_eV": 0.66, "below_conduction_band_eV": 0.59}]}, "structure": {"cell": {"a": 6.45, "c": 6.616}, "sites": [["Pt", "2c", 0, 0.5, 0], ["Pt", "2e", 0, 0, 0.25], ["Pt", "4j", 0.4709, 0.2556, 0], ["S", "8k", 0.1937, 0.3072, 0.2269]], "relaxed_in": "r²SCAN", "starting_structure": "a calculated one from the Materials Project"}, "ground_state": {"method": "r²SCAN", "program": "our DFT code", "energy_above_hull_meV_per_atom": 36, "magnetic_order": "none"}, "notes_on_the_results": {"notes": ["VASP then ran HSE06 on five of the defect's structures and on the perfect cell, with the atoms held. Those are the states that were stable in r²SCAN or might become so, and the hybrid hasn't tested any other charge. The valence-band top is the perfect cell's highest level, moved by r²SCAN's step from its k-point to the true top, and the gap of 1.3 eV is HSE06's by our DFT code. These values leave out spin–orbit coupling, which narrows the ground state's gap by 0.07 eV.", "As the Fermi level rises through the gap, the defect's charge goes from +1 to 0. (+1/0) lies 0.66 eV above the valence-band top and 0.59 eV below the conduction-band bottom. No negative state was found to be stable in the gap.", "Counting from the valence-band top, the study from r²SCAN's energies, in the same gap, has (+3/+2) at 0.21 eV; (+2/+1) at 0.22 eV; (+1/0) at 0.85 eV.", "At a charge of 0, it has 1 S at 1.99 Å and 1 Pt at 2.14 Å. At a charge of +1, with one unpaired electron and 68% of the atoms' spin on one Pt and one S, it has 1 S at 2.03 Å and 1 Pt at 2.13 Å.", "The remaining notes are on the crystal's structure and ground state.", "The crystal lies 36 meV per atom above another structure of this formula, a measured one (COD 1011334) in space group P4_2/mmc.", "In r²SCAN, a gap as narrow as this crystal's is often half the real one, or less."]}, "run_times": {"this_property": ["Our DFT code, r²SCAN single point (16 atoms, 36 k-points): 6 s on 4 vCPUs (AMD EPYC).", "Our DFT code, HSE06 single point with band energies (16 atoms, 54 k-points, bands at 5 k-points): 1.7 min on 16 vCPUs (AMD EPYC).", "Our DFT code, r²SCAN single point with band energies (16 atoms, 5×5×5 k-mesh, bands at 4 k-points): 14 s on 4 vCPUs (AMD EPYC).", "Our DFT code, r²SCAN DFPT permittivity and Born charges with their ground state (16 atoms, 32 k-points): 2.5 min on 16 vCPUs (AMD EPYC).", "Our DFT code, r²SCAN DFPT Γ-point phonons with their ground state (16 atoms, 32 k-points): 10 min on 16 vCPUs (AMD EPYC).", "pydefect, finite-size charge corrections, 35 runs: 1 to 3 s each on 4 vCPUs (AMD EPYC), summing to 77 s.", "Its runs, timed or not, include those on the perfect crystal, and the semilocal search for the defect's structures."]}}